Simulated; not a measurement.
{"formula": "Bi13O20", "space_group": "I23", "property": "surface energy and band edges", "of": {"face": "(2 1 1)", "terminations": ["O, with Bi at 0.15 Å, Bi (out of BiO) at 0.60 Å and 2 O at 1.04 Å beneath it as cut", "O (out of BiO), with Bi3O2 at 0.72 Å beneath it as cut"]}, "method": {"name": "r²SCAN on a slab", "program": "dft"}, "notes": ["The cut isn't flat, but goes round some atoms.", "The cut breaks 11.5 Bi–O (2.23 to 2.58 Å) bonds per nm², for the two new faces together.", "The slab's two sides differ, so its energy and stress are their means, and any pair of numbers is in the order of the terminations.", "The slab is bare and stoichiometric. A learned potential (PET-OMat) chose its cut.", "The values leave out spin–orbit coupling.", "The remaining notes are on the crystal's structure and ground state.", "r²SCAN can choose the wrong magnetic order, or give one to a crystal that really has none."], "caution": "Some of these results are doubtful; see the notes after them.", "structure": {"cell": {"a": 10.322}, "sites": [["Bi", "2a", 0, 0, 0], ["Bi", "24f", 0.016, 0.1772, 0.6789], ["O", "8c", 0.1187, 0.1187, 0.1187], ["O", "8c", 0.3133, 0.3133, 0.3133], ["O", "24f", 0.0091, 0.3665, 0.2584]], "relaxed_in": "r²SCAN", "starting_structure": "a calculated one from the Materials Project", "slab": {"atoms": 165, "thickness_A": 21.1, "surface_cell": {"a": 8.94, "b": 14.6, "gamma": 90.0}}}, "values": {"mean_surface_energy_J_per_m2": null, "ionisation_energy_eV": null, "electron_affinity_eV": null}, "ground_state": {"method": "r²SCAN", "program": "dft", "energy_above_hull_meV_per_atom": 24, "magnetic_order": "ferromagnetic", "kind_of_order_is_decided_in_this_method": false}, "notes_on_the_results": {"notes": ["As cut, the slab has an electric field inside, from a polar cut or from charge that passes between its sides, and it wasn't relaxed. Another termination of this face needn't have one. Such a field tilts a slab's levels, and makes its energy depend on its thickness. So its figures are unreliable, and none is given as a value.", "The remaining notes are on the crystal's structure and ground state.", "The magnetic order is undecided, since the lowest states are too close to rank with confidence.", "The gap depends on the order: in r²SCAN and on the same k-points, another state, with opposed spins and no net moment, has a gap that is 0.06 eV wider.", "Where a spin is spread over several atoms, as here, the gap in r²SCAN was typically about half of HSE06's in our tests."], "on_the_method": {"known_error": "None applies, since it gives no value."}}, "run_times": {"this_property": ["The learned potential PET-OMat, first guess at the structure, which DFT may not use (33 atoms): 8 s on 4 vCPUs (AMD EPYC).", "The learned potential PET-OMat, screening and relaxations of candidate slabs, 6 runs: from 14 s (at most 96 atoms) to 11 min (at most 200 atoms, 7 faces) on 16 vCPUs, summing to 23 min.", "r²SCAN single point, 21 runs (spin-polarised): from 36 s (66 atoms, 4 k-points, cell with vacuum) to 44 min (165 atoms, 8 k-points, cell with vacuum) on 16 vCPUs, summing to 3.6 h.", "r²SCAN single point, 3 runs (33 atoms, spin-polarised): from 68 s (48 k-points) to 7.1 min (80 k-points) on 4 vCPUs, summing to 11 min.", "r²SCAN single point, 2 runs (165 atoms, 28 k-points, spin-polarised, cell with vacuum): 62 to 71 min each on 32 vCPUs (Intel Xeon).", "r²SCAN relaxation in a fixed cell, 6 runs (spin-polarised, cell with vacuum): from 3.1 min (66 atoms, 9 k-points, 7 steps) to 66 min (165 atoms, 6 k-points, 21 steps) on 16 vCPUs, summing to 1.8 h.", "r²SCAN single point with band energies, 4 runs (spin-polarised): from 11 s (33 atoms, 32 k-points, bands at 1 k-point) to 30 min (165 atoms, 8 k-points, bands at 17 k-points, cell with vacuum) on 16 vCPUs (Intel Xeon), summing to 40 min.", "r²SCAN single point with band energies (33 atoms, 3×3×3 k-mesh, bands at 1 k-point, spin-polarised): 37 s on 4 vCPUs (Intel Xeon).", "HSE06 single point with band energies (33 atoms, 3×3×3 k-mesh, bands at 3 k-points, spin-polarised): 2.5 min on 32 vCPUs (Intel Xeon).", "HSE06 single point, 2 runs (66 atoms, 4 k-points, spin-polarised, cell with vacuum): 3.0 to 3.9 min each on 16 vCPUs (AMD EPYC).", "Together these used 177 vCPU-hours.", "These runs were for 7 cuts of its faces together."]}}